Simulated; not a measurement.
{"formula": "Ba4Mg3H14", "space_group": "P-62m", "property": "electric field gradients and quadrupole couplings", "method": {"name": "r²SCAN", "program": "dft", "known_error": "In our tests on 74 crystals, 83 quadrupole couplings of various elements lay typically 10% from the measured ones, and within 25% four times in five, though small ones can be far off."}, "notes": ["The gradients are for atoms at rest. Vzz is the tensor's principal value of largest size. A coupling is the size of eQVzz/h, for the isotope's tabulated quadrupole moment Q (Stone, IAEA, INDC(NDS)-0833, 2021). A site's number counts its element's sites in the structure's order.", "Our tests had no ²H.", "The remaining notes are on the crystal's structure and ground state.", "The gap in r²SCAN is typically 20 to 30% too narrow, by our tests."], "values": {"sites": {"Ba1": {"Vzz_1e21_V_per_m2": 6.0, "asymmetry": 0.0, "isotope": "137Ba", "quadrupole_coupling_size_MHz": 34.3, "highest_NQR_line_MHz": 17.1}, "Ba2": {"Vzz_1e21_V_per_m2": -0.92, "asymmetry": 0.0, "isotope": "137Ba", "quadrupole_coupling_size_MHz": 5.25, "highest_NQR_line_MHz": 2.63}, "Mg": {"Vzz_1e21_V_per_m2": -0.92, "asymmetry": 0.4, "Vzz_axis": "along c", "isotope": "25Mg", "quadrupole_coupling_size_MHz": 4.43, "highest_NQR_line_MHz": 1.29}, "H1": {"Vzz_1e21_V_per_m2": -0.42, "asymmetry": 0.0, "isotope": "2H", "quadrupole_coupling_size_MHz": 0.029, "highest_NQR_line_MHz": 0.022}, "H2": {"Vzz_1e21_V_per_m2": 0.101, "asymmetry": 0.58, "isotope": "2H", "quadrupole_coupling_size_MHz": 0.007, "highest_NQR_line_MHz": 0.0062}, "H3": {"Vzz_1e21_V_per_m2": 0.47, "asymmetry": 0.51, "isotope": "2H", "quadrupole_coupling_size_MHz": 0.033, "highest_NQR_line_MHz": 0.029}, "H4": {"Vzz_1e21_V_per_m2": 0.33, "asymmetry": 0.1, "isotope": "2H", "quadrupole_coupling_size_MHz": 0.023, "highest_NQR_line_MHz": 0.018}}}, "structure": {"cell": {"a": 6.987, "c": 7.47}, "sites": [["Ba", "2c", "1/3", "2/3", 0], ["Ba", "2e", 0, 0, 0.2448], ["Mg", "3g", 0.4846, 0, 0.5], ["H", "2d", "1/3", "2/3", 0.5], ["H", "3f", 0.7328, 0, 0], ["H", "3g", 0.7536, 0, 0.5], ["H", "6i", 0.4003, 0, 0.2531]], "relaxed_in": "r²SCAN", "starting_structure": "a guess, made by putting other elements into another crystal's structure, and relaxing or resizing it with learned potentials"}, "ground_state": {"method": "r²SCAN", "program": "dft", "energy_above_hull_meV_per_atom": 61, "magnetic_order": "none"}, "run_times": {"this_property": ["r²SCAN single point with electric field gradients (21 atoms, 135 k-points): 15 s on 4 vCPUs (Intel Xeon)."]}}